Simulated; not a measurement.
{"step": "cyclo[CH(SiH2)CHCHCHCH]* → cyclo[CH(SiH)CHCHCHCH]* + H*", "face": "Ti₅Si₃(0001)", "about": "Part of a network of reactions for the thermal atomic layer deposition of Ti5Si3 on itself. The slab was cut from the crystal at rev-vdW-DF2's lattice (a = 7.444, c = 5.105 Å), and is 7.7 Å thick, with its lowest 53% of atoms held and Si and Ti outermost. In rev-vdW-DF2 it had the lowest surface energy of 13 endings of 3 low-index faces that aren't polar, each in its smallest cell, at chemical potentials midway between those of the film's equilibria with its two neighbouring solids. It's a magnet in rev-vdW-DF2, with up to 0.3 μB on an atom, and the learned potentials that proposed its structures take no spin. In rev-vdW-DF2's tests of this slab with Cl, CO and an adatom, a finer k-mesh than the energies' moved an energy of adsorption by up to 0.005 eV (0.2%), and more held layers by 0.08 eV (3.8%), where the percentages are of those energies' mean size. The moments lie in the slab's held underside, and the calculated crystal has none. They vary by a few μB a cell with the method and the k-mesh, at little cost in energy. r²SCAN+rVV10 would make the clean slab a stronger magnet, and 10 meV an atom lower than without spin, but that state isn't used.", "method": "Plane-wave PAW DFT in our DFT code. rev-vdW-DF2 made the structures and vibrations, from starts that learned potentials proposed, and r²SCAN+rVV10, optB88-vdW and RPBE are single points on those structures. optB88-vdW is close kin to rev-vdW-DF2, so their agreement shows little, and RPBE has no dispersion, so it binds large fragments too weakly. A star marks what is adsorbed. Each fragment is alone in its cell on a clean face, where a film that grows is crowded and rough. Energies are electronic, with no zero-point energy unless they say so. The slab is Ti54Si36, with its lowest 48 atoms held, in a cell of 1.44 nm² by 25 Å, with a dipole correction. Its k-mesh is 2×2 shifted for structures and 3×3 shifted for energies, which are extrapolated from a Gaussian smearing of 0.2 eV. Each energy had a search for lower electronic states. rev-vdW-DF2's also tested for a magnet, and the other methods have spin only where it found one. Wavenumbers are with the slab held still, so by the reduced mass the stretch of a bond to one of its atoms is too low, by up to about half where that atom is much the lighter. Reactants and products are each at their lowest found, and apart, from runs that aren't among those timed here. Atoms count as bonded within 1.22 times the sum of their covalent radii plus 0.1 Å, and hollows of different stacking aren't told apart.", "search": "The learned potential PET-MAD began 18 scans and 40 guesses with the bonds half made, and refined the lowest, which it also tried at 24 other places. Another learned potential climbed from 32 copies of the lowest tops. DFT tried 4 of the lowest paths, and a lower one may exist. Moves between sites and conformers are taken to be faster than the step. One calculator jumped between all these structures, which is the likely cause of any warning on its trajectory's energy.", "known_errors": ["Against 15 barriers of small molecules on Ru, Rh, Ir and NiAl, derived from measurements (three are those of functionals that match molecular beams, one of them RPBE), the mean absolute error was 0.41 eV (46% of the mean size) in rev-vdW-DF2, 0.50 (55%) in r²SCAN+rVV10, 0.35 (39%) in optB88-vdW and 0.16 (18%) in RPBE. On average rev-vdW-DF2 put the 7 from the gas 0.56 eV (77%) too low, the 5 splittings on the surface 0.29 eV (31%) too low and the 3 recombinations 0.28 eV (22%) too high. In rev-vdW-DF2, 29 differences between them of over 0.2 eV (0.87 on average) were 58% off, and 86% had the right sign. So rev-vdW-DF2 missed our pass mark (0.2 eV and 25%, with differences under 50% off and 85% right in sign). RPBE met it. Trends between faces are barely tested. No measured case had a halogen, a precursor or a large ligand, or was on Mo or a silicide.", "A random 162 steps were searched again on PET-MAD alone, about three times as hard and from another seed. In rev-vdW-DF2 its top was over 0.1 eV lower (about 14% of a typical barrier) in 24, and that much higher in 11. Only 10 of the lower ones were converged saddles that lead to the products, and those were at most 0.5 eV lower.", "As a test of the program alone, VASP made r²SCAN+rVV10 single points on the same structures for 1099 steps of smaller fragments without spin. Its barriers differed from our DFT code's by a mean 0.004 eV (0.6% of their mean size), and by at most 0.03."], "outcome": "The top is a saddle that was converged on DFT's forces, with a negative curvature along its mode. DFT relaxations from its two sides gave the structures before and after it. Those could stop at 0.05 eV/Å, so either may be a shelf and no true minimum.", "top_above_the_reactants_eV": {"rev-vdW-DF2": 0.68, "r²SCAN+rVV10": 0.78, "optB88-vdW": 0.69, "RPBE": 0.66, "range": "0.12 eV, 17% of their mean size (0.10 eV without RPBE)"}, "reaction_energy_eV": {"rev-vdW-DF2": -0.75, "r²SCAN+rVV10": -0.8, "optB88-vdW": -0.6, "RPBE": -0.22, "range": "0.58 eV, 98% of their mean size (0.20 eV without RPBE)", "signs": "agree"}, "rates": {"about": "By transition-state theory, at kT/h over the highest in free energy of the top and the two sides, with no tunnelling, diffusion or count of equivalent paths. Where two fragments meet, a constant is per site, and is to be multiplied by both coverages. The adsorbate's atoms vibrate harmonically on a rigid slab, with imaginary modes and those under 50 cm⁻¹ raised to that, which understates the entropy of what is loosely bound.", "°C": [200, 300, 400], "forward": {"rev-vdW-DF2_zero_point_change_to_the_top_eV": -0.09, "rev-vdW-DF2_prefactor_over_the_top_at_300_°C_per_s": "1.7e+13", "log10_rate_constant_per_s": {"rev-vdW-DF2": [6.8, 8.0, 8.9], "r²SCAN+rVV10": [5.8, 7.2, 8.1], "optB88-vdW": [6.7, 7.9, 8.8], "RPBE": [7.1, 8.2, 9.1], "range": [1.3, 1.0, 1.0], "range_without_RPBE": [1.0, 0.8, 0.8]}}, "backward": {"rev-vdW-DF2_zero_point_change_to_the_top_eV": 0.01, "rev-vdW-DF2_prefactor_over_the_top_at_300_°C_per_s": "1.8e+14", "log10_rate_constant_per_s": {"rev-vdW-DF2": [-1.2, 1.5, 3.5], "r²SCAN+rVV10": [-2.8, 0.3, 2.4], "optB88-vdW": [0.3, 2.8, 4.6], "RPBE": [4.7, 6.4, 7.7], "range": [7.5, 6.1, 5.3], "range_without_RPBE": [3.1, 2.5, 2.2]}}}, "in_rev-vdW-DF2": {"apart": {"cyclo[CH(SiH2)CHCHCHCH]*": "Si to 3 Ti; H to 1 Ti (×2); C to 1 Ti", "H*": "H to 3 Ti", "cyclo[CH(SiH)CHCHCHCH]*": "Si to 1 Si and 3 Ti; H to 1 Ti; C to 1 Ti (×2); C to 3 Ti"}, "along_the_path": {"before": {"eV_against_the_top_on_the_structures_mesh": -0.68, "parting_Si1–H2_Å": 1.6, "bonded": "Si to 3 Ti; H to 1 Ti (×2); C to 1 Ti"}, "top": {"eV_against_the_top_on_the_structures_mesh": 0.0, "parting_Si1–H2_Å": 2.56, "bonded": "Si to 3 Ti; H to 1 Ti (×2)"}, "after": {"eV_against_the_top_on_the_structures_mesh": -0.03, "parting_Si1–H2_Å": 2.89, "bonded": "Si to 3 Ti; H to 1 Si and 1 Ti; H to 1 Ti"}}, "at_the_top": {"bonds_to_the_slab_Å": {"Si1–Ti(s)": [2.45, 2.52, 2.73], "H2–Ti(s)": [1.82], "H3–Ti(s)": [1.93]}, "own_bonds_Å": {"Si1–H3": 1.6, "Si1–C4": 1.96, "C4–C6": 1.47, "C6–C8": 1.37, "C8–C10": 1.44, "C4–C12": 1.49, "C10–C12": 1.39}, "bader_charge_e": -0.99, "bader_charges_e": {"Si1": 0.67, "C4": -0.55, "C6": -0.03, "C8": -0.03, "C10": -0.07, "C12": -0.2}, "work_function_eV": {"clean": 4.54, "with_it": 4.2}, "d_band_centre_of_the_bonded_atoms_when_clean_eV": 0.95, "moment_of_the_cell_μB": {"clean": 2.07, "with_it": 3.27}, "largest_move_of_a_slab_atom_Å": 0.21, "wavenumbers_cm-1": "539i 68 77 82 130 163 195 232 271 437 479 535 564 653 713 751 796 813 853 858 907 937 987 1039 1063 1096 1198 1226 1274 1376 1387 1393 1503 1567 3049 3100 3115 3126 3138", "structure_Å": "Si1 0.00 0.00 1.59; H2 2.10 1.45 1.36; H3 -0.29 -1.57 1.76; C4 -0.71 0.52 3.35; H5 -0.70 -0.35 4.01; C6 -0.04 1.77 3.74; H7 0.93 1.81 4.22; C8 -0.77 2.83 3.29; H9 -0.49 3.88 3.36; C10 -1.97 2.34 2.66; H11 -2.78 2.97 2.28; C12 -1.98 0.95 2.71; H13 -2.83 0.30 2.52; Ti(s) -0.36 -1.76 -0.16; Ti(s) -1.92 1.05 -0.03; Ti(s) 1.28 1.06 -0.21"}}, "doubts": ["Some of these results are doubtful; see the notes after them."], "notes_on_the_results": {"doubts": ["cyclo[CH(SiH2)CHCHCHCH]* has no spin in r²SCAN+rVV10, which would make the slab a stronger magnet. Its energy includes rev-vdW-DF2's change with spin less the clean slab's, of -0.01 eV.", "cyclo[CH(SiH2)CHCHCHCH]* had the program's warning on its electronic state: unconfirmed state.", "H* has no spin in r²SCAN+rVV10, which would make the slab a stronger magnet. Its energy includes rev-vdW-DF2's change with spin less the clean slab's, of -0.03 eV.", "H* had the program's warning on its electronic state: changed order, unconfirmed state.", "cyclo[CH(SiH)CHCHCHCH]* has no spin in r²SCAN+rVV10, which would make the slab a stronger magnet. Its energy includes rev-vdW-DF2's change with spin less the clean slab's, of -0.03 eV.", "cyclo[CH(SiH)CHCHCHCH]* had the program's warning on its electronic state: unconfirmed state.", "The top has no spin in r²SCAN+rVV10, which would make the slab a stronger magnet. Its energy includes rev-vdW-DF2's change with spin less the clean slab's, of -0.02 eV.", "The top had the program's warning on its electronic state: unconfirmed state."]}, "run_times": ["a search for a fragment's poses with the learned potential PET-MAD (103 atoms): 1,019 s on 16 vCPUs (Intel Xeon).", "a search for a step's saddles with the learned potential PET-MAD (103 atoms): 650 s on 16 vCPUs (AMD EPYC).", "rev-vdW-DF2 search for a saddle and its ends in our DFT code, with the learned potential PET-MAD choosing the steps, 2 runs (103 atoms): 2,560 to 3,636 s each on 16 vCPUs (AMD EPYC, Intel Xeon).", "rev-vdW-DF2 relaxation of a slab in our DFT code (90 atoms): 360 s on 16 vCPUs (AMD EPYC).", "rev-vdW-DF2 single point on a slab in our DFT code, with a search for lower electronic states, 4 runs (90 to 103 atoms): 38 to 9,352 s each on 16 vCPUs (AMD EPYC, Intel Xeon).", "r²SCAN+rVV10 single point on a slab in our DFT code, with a search for lower electronic states, 2 runs (90 to 103 atoms): 332 to 334 s each on 16 vCPUs (AMD EPYC, Intel Xeon).", "optB88-vdW single point on a slab in our DFT code, with a search for lower electronic states (90 atoms): 889 s on 16 vCPUs (AMD EPYC).", "RPBE single point on a slab in our DFT code, with a search for lower electronic states (90 atoms): 1,175 s on 16 vCPUs (AMD EPYC).", "searches for saddles and their ends with a learned potential, and not DFT (103 atoms): 21 s on one shared H100.", "rev-vdW-DF2 single point on a slab in our DFT code, with a search for lower electronic states (103 atoms): 4,617 s on 32 vCPUs (Intel Xeon).", "optB88-vdW single point on a slab in our DFT code, with a search for lower electronic states (103 atoms): 397 s on 32 vCPUs (AMD EPYC).", "RPBE single point on a slab in our DFT code, with a search for lower electronic states (103 atoms): 456 s on 32 vCPUs (Intel Xeon).", "rev-vdW-DF2 force constants of an adsorbate by finite differences in our DFT code, 3 runs (103 atoms): 872 to 4,061 s each on 16 vCPUs (AMD EPYC, Intel Xeon)."]}